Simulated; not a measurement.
{"formula": "CdGa2Te4", "space_group": "I-4", "property": "electronic permittivity and Born charges", "method": {"name": "HSE06 perturbation theory, with the ions held, on the structure from r²SCAN+rVV10", "program": "dft", "known_error": "In our tests of HSE06 on 19 crystals without moments, the electronic permittivity was typically 2% from the measured one, and at worst 35% too low."}, "notes": ["Those differ slightly, which adds to the error of any difference between the runs, and can by itself fail a check.", "The indices and the reflectance, at normal incidence, hold well below the gap and above the vibrations, and the polarisability is by Clausius and Mossotti's relation. A single permittivity is a mean over directions, and the single index and the reflectance follow from the mean electronic permittivity. The principal indices are listed lowest first, and the birefringence is their spread.", "Tensors have x along a and y in the plane of a and b, and a Born tensor is that of the atom at its site's listed position, with a row for each direction of the field. An element's sites are numbered in the structure's order.", "The structure's stability wasn't tested in HSE06.", "The values leave out spin–orbit coupling.", "The remaining notes are on the crystal's structure and ground state.", "The gap in r²SCAN+rVV10 is typically 20 to 30% too narrow, by our tests.", "With spin–orbit coupling a gap in r²SCAN+rVV10 is usually too narrow, so it needn't be nearer the real one than the gap without."], "structure": {"cell": {"a": 6.166, "c": 11.767}, "sites": [["Cd", "2a", 0, 0, 0], ["Ga", "2b", 0, 0, 0.5], ["Ga", "2c", 0, 0.5, 0.25], ["Te", "8g", 0.2238, 0.2481, 0.6386]], "relaxed_in": "r²SCAN+rVV10", "starting_structure": "a measured one from the Crystallography Open Database"}, "values": {"electronic_permittivity": 8.23, "refractive_index": 2.87, "principal_refractive_indices": [2.86, 2.86, 2.885], "birefringence": 0.024, "reflectance_below_the_gap": 0.233, "electronic_polarisability_Å3_per_formula_unit": 37.7, "electronic_permittivity_tensor": [[8.18, 0, 0], [0, 8.18, 0], [0, 0, 8.32]], "born_charges_e": [{"site": "Cd", "mean": 2.23, "tensor": [[2.34, -0.33, 0], [0.33, 2.34, 0], [0, 0, 2.01]]}, {"site": "Ga1", "mean": 2.57, "tensor": [[2.51, 0.59, 0], [-0.59, 2.51, 0], [0, 0, 2.69]]}, {"site": "Ga2", "mean": 2.57, "tensor": [[2.48, -0.23, 0], [0.23, 2.48, 0], [0, 0, 2.75]]}, {"site": "Te", "mean": -1.84, "tensor": [[-2.02, -0.4, -0.42], [-0.38, -1.64, 0.38], [-0.4, 0.48, -1.86]]}]}, "measured": ["Measured: refractive index 3 (spectroscopic ellipsometry)."], "ground_state": {"method": "r²SCAN+rVV10", "program": "dft", "energy_above_hull_meV_per_atom": 0, "magnetic_order": "none"}, "notes_on_the_results": {"notes": ["The field's first k-mesh was too coarse, so HSE06's response is from a finer one."]}, "run_times": {"this_property": ["HSE06 single point (7 atoms, 16 k-points): 10 s on 16 vCPUs (AMD EPYC).", "HSE06 DFPT permittivity and Born charges with their ground state (7 atoms, 16 k-points): 6.3 min on 16 vCPUs (AMD EPYC).", "r²SCAN DFPT permittivity and Born charges with their ground state (7 atoms, 16 k-points): 68 s on 4 vCPUs (AMD EPYC).", "r²SCAN DFPT permittivity and Born charges with their ground state (7 atoms, 75 k-points, 7×7×7 k-mesh for the density and further k-points of its own for the field's response): 98 s on 4 vCPUs (AMD EPYC 9R45).", "HSE06 DFPT permittivity and Born charges with their ground state (7 atoms, 75 k-points, further k-points of its own for the field's response): 3.5 min on 32 vCPUs (AMD EPYC).", "Together these used 3.8 vCPU-hours."]}}